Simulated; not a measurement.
{"fragment": "MoF", "formula": "MoF", "face": "hexagonal MoSi₂(10-11)", "about": "Part of a network of reactions for the thermal atomic layer deposition of MoSi2 on itself. The slab was cut from the crystal at rev-vdW-DF2's lattice (a = 4.612, c = 6.600 Å), and is 6.8 Å thick, with its lowest 45% of atoms held and Si outermost. In rev-vdW-DF2 it had the lowest surface energy, by only 0.7%, of 24 endings of 6 low-index faces that aren't polar, each in its smallest cell, at chemical potentials midway between those of the film's equilibria with its two neighbouring solids. In rev-vdW-DF2's tests of this slab with Cl, CO and an adatom, a finer k-mesh than the energies' moved an energy of adsorption by up to 0.02 eV (1.5%), a wider cell (where the site was the same) by 0.02 eV (1.3%), and more held layers by 0.03 eV (2.0%), where the percentages are of those energies' mean size. The solid MoSi2 of a cycle's reactions is the usual form, against which this one's static energy is +0.028 eV an atom in rev-vdW-DF2. The film is taken to be this form of the crystal, though it may grow in another, or be amorphous.", "method": "Plane-wave PAW DFT. rev-vdW-DF2 made the structures and vibrations, from starts that learned potentials proposed, and r²SCAN+rVV10, optB88-vdW and RPBE are single points on those structures. optB88-vdW is close kin to rev-vdW-DF2, so their agreement shows little, and RPBE has no dispersion, so it binds large fragments too weakly. A star marks what is adsorbed. Each fragment is alone in its cell on a clean face, where a film that grows is crowded and rough. Energies are electronic, with no zero-point energy unless they say so. The slab is Mo18Si42, with its lowest 27 atoms held, in a cell of 1.07 nm² by 22.5 Å, with a dipole correction. Its k-mesh is 2×2 shifted for structures and 3×3 for energies, which are extrapolated from a Gaussian smearing of 0.2 eV. Each energy had a search for lower electronic states. rev-vdW-DF2's also tested for a magnet, and the other methods have spin only where it found one. Free molecules and solids were relaxed in rev-vdW-DF2 too, in cells and meshes of their own, and each method has one cutoff for them and the slab. Atoms count as bonded within 1.22 times the sum of their covalent radii plus 0.1 Å, and hollows of different stacking aren't told apart. Wavenumbers are with the slab held still, so by the reduced mass the stretch of a bond to one of its atoms is too low, by up to about half where that atom is much the lighter.", "search": "The learned potential PET-MAD relaxed 40 starts, which were made by docking it at random sites. It then tried 16 changes to the lowest. Another learned potential relaxed 48 more starts. DFT relaxed 4 of the proposed structures.", "known_errors": ["Against 9 binding energies of H, O and small molecules on Ru, Rh and Ir, derived from measurements, the mean absolute error was 0.33 eV (29% of the mean size) in rev-vdW-DF2, 0.49 (43%) in r²SCAN+rVV10, 0.33 (29%) in optB88-vdW and 0.29 (25%) in RPBE. In rev-vdW-DF2, all of them were too strong. RPBE's error is mostly that of NH₃ and two alkanes, which it binds too weakly or not at all. In rev-vdW-DF2, 7 differences between them of over 0.2 eV (0.61 on average) were 25% off, and 100% had the right sign. So rev-vdW-DF2 missed our pass mark (0.2 eV and 25%, with differences under 50% off and 85% right in sign). Trends between faces are barely tested. No measured case had a halogen, a precursor or a large ligand, or was on Mo or a compound.", "In all 26 whole reactions that were checked against tabulated enthalpies (of metal halides, carbonyls and RuO₄), all four methods put the way from the gaseous precursor to the film too far uphill, by a mean 1.6 to 1.9 eV a molecule (47% to 57% of the mean size). Their spread doesn't show this error, and how it's shared among the steps is unknown.", "A random 75 early fragments were searched again, about three times as hard and from another seed. In rev-vdW-DF2 that found a state over 0.1 eV lower (3% of a mean formation energy) in 6 of them, by at most 0.8 eV. The larger ones among them had had about 50 to 65 starts on PET-MAD, where later ones have 112."], "first_starts_that_became_something_else_on_PET-MAD": {"Mo* + F*": 3}, "formation_energy_eV": {"reaction": "Mo(solid) + HF(g) → MoF* + 0.5 H2(g)", "rev-vdW-DF2": -0.8, "r²SCAN+rVV10": -1.01, "optB88-vdW": -0.9, "RPBE": -0.8, "range": "0.21 eV, 24% of their mean size (0.21 eV without RPBE)", "signs": "agree"}, "in_rev-vdW-DF2": {"bonded": "Mo to 2 Mo and 3 Si", "bonds_to_the_slab_Å": {"Mo1–Si(s)": [2.33, 2.41, 2.42], "Mo1–Mo(s)": [2.66, 3.46]}, "own_bonds_Å": {"Mo1–F2": 1.88}, "bader_charge_e": -0.04, "bader_charges_e": {"Mo1": 0.59, "F2": -0.62}, "work_function_eV": {"clean": 5.07, "with_it": 5.26}, "d_band_centre_of_the_bonded_atoms_when_clean_eV": -0.2, "largest_move_of_a_slab_atom_Å": 0.42, "wavenumbers_cm-1": "84 101 186 208 234 633", "poses_and_their_eV_above_it_on_the_structures_mesh": [["Mo to 2 Mo and 3 Si", 0.0], ["Mo to 1 Mo and 4 Si", 0.22], ["Mo to 2 Mo and 3 Si", 0.36]], "structure_Å": "Mo1 0.00 0.00 0.83; F2 0.59 0.38 2.57; Mo(s) -1.18 -0.92 -2.28; Mo(s) 1.70 -0.47 -1.16; Si(s) -0.19 1.33 -1.18; Si(s) -2.28 0.03 0.05; Si(s) -0.52 -2.14 0.06"}, "run_times": ["a search for a fragment's poses with the learned potential PET-MAD (62 atoms): 192 s on 16 vCPUs (Intel Xeon).", "relaxations with a learned potential, and not DFT (62 atoms): 6 s on one shared H100.", "rev-vdW-DF2 relaxation of a slab, 5 runs (60 to 62 atoms): 35 to 229 s each on 16 vCPUs (AMD EPYC, Intel Xeon).", "rev-vdW-DF2 single point on a slab, with a search for lower electronic states, 3 runs (60 to 62 atoms): 17 to 238 s each on 16 vCPUs (AMD EPYC, Intel Xeon).", "r²SCAN+rVV10 single point on a slab, with a search for lower electronic states, 2 runs (60 to 62 atoms): 61 to 231 s each on 16 vCPUs (AMD EPYC, Intel Xeon).", "optB88-vdW single point on a slab, with a search for lower electronic states, 2 runs (60 to 62 atoms): 25 to 101 s each on 16 vCPUs (AMD EPYC, Intel Xeon).", "RPBE single point on a slab, with a search for lower electronic states, 2 runs (60 to 62 atoms): 20 to 34 s each on 16 vCPUs (AMD EPYC, Intel Xeon).", "rev-vdW-DF2 force constants of an adsorbate by finite differences in the DFT code (62 atoms): 176 s on 16 vCPUs (Intel Xeon)."]}